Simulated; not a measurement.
{"property": "capture of carriers at a defect's level", "host": "diamond", "formula": "C", "space_group": "Fd-3m", "defect": "Mg on a site of C next to a vacancy of C", "symbol": "Mg_C–v_C", "level": "(-1/-2)", "series": ["Capture at the levels of Mg_C–v_C in diamond", "Capture at the (-1/-2) level of Mg_C in diamond, alone and with a neighbouring defect", "Capture at the (-1/-2) level of v_C in diamond, alone and with a neighbouring defect"], "method": "Every value is calculated by DFT, and not measured, in our plane-wave PAW DFT code. Each is under its method's name: the screened hybrid HSE06; DD-r²SCAN, which is r²SCAN with a share of 1/ε∞ = 0.173 of unscreened exact exchange; the middle-range hybrid HISS; or plain r²SCAN, whose gap is too narrow. The cell has 216 sites, on r²SCAN's lattice, with a shifted 2×2×2 k-mesh and smooth cutoffs centred on 390 eV (HSE06, DD-r²SCAN, HISS and r²SCAN). Each charge's start came from a search of many sites, shapes and spins in r²SCAN and HSE06, on an earlier build. HSE06 relaxed those starts. To find two states that a downhill path joins, one charge's structure is then given the other charge and relaxed. Each method relaxed both states at those spins, and followed each along the line through the minima, with closed shells kept unpolarised. Lower electronic states were searched for at both minima's structures, and not at the other points. The points take a looser SCF tolerance than the default, which moved a test's energy by under 0.2 meV. Where the carrier leaves its orbital on the defect, the difference of the two curves is extended as a straight line. Levels have Kumagai and Oba's correction (Phys. Rev. B 89, 195205), and count from that method's own band edges. Cross-sections follow Alkauskas, Yan and Van de Walle (Phys. Rev. B 90, 075202), on each method's anharmonic curves. All take HSE06's electron–phonon coupling with the bands within 26 meV of the edge, uncorrected for the cell's charge, and a point charge's Sommerfeld factor at HSE06's harmonic mean mass. That analysis is by our own code. There is no spin–orbit coupling, dispersion term, vibrational entropy or narrowing of the gap by vibrations.", "lab_check": {"result": "This kind missed most of the marks that were set before it was compared with measurements. Only its levels passed. The figures are HSE06's, mostly for Si, Ge and GaN, and no gate oxide or silicon nitride was checked.", "levels": "Passed in HSE06 and DD-r²SCAN, and missed in the other two. 55 of 57 were found, and missed by 0.13 eV on average (10% of the gap), and by up to 0.67. DD-r²SCAN's missed by 0.13, HISS's by 0.18 and r²SCAN's by 0.28. Differences within a host missed by 0.14 eV, which is 90% of their mean size, though those over 0.2 eV had the right sign in 93% of pairs. The only three in oxides (Ga₂O₃ and ZnO) were all about 0.4 eV too shallow (34 to 71% of their depth). HSE06's gaps of GaN and AlN are 8% too narrow, and the other hybrids' 5 to 16% too wide. Oxides' gaps may be further off.", "relaxation_energies": "Missed. 20 were too large by 0.17 eV on average (53% of the measured mean), as an offset and not a factor, and the other hybrids' were larger still. In GaN about 0.07 eV of that comes from how the measured ones are defined. Changes within a host were good to 28%, and those over 0.1 eV had the right sign in 96% of pairs. Ten phonon energies were 37% too low, largely as they leave out the ions beyond the cell.", "light": "Missed. All 16 energies were too low, by 0.45 eV on average (17%; DD-r²SCAN's missed by 12% and HISS's by 11%) and by up to 1.3 in ZnO, though changes over 0.2 eV within a host all had the right sign. Ten widths in GaN were within 11% on average, but their order was unreliable.", "cross_sections": "Missed badly. 30 of 44 got a value. The 16 that release under three times their relaxation energy were off by a median factor of 10, and by up to 10⁵. The other 14 were off by a median factor of about 6,000, and by up to 10¹⁰ or more, nearly all too low, as were all 7 at attractive centres.", "barriers": "Missed. The cross-sections' own had a value for only 11, which missed by 0.02 eV on average, or as much as their size. Of the 16 classical barriers on the curves, 8 were under 0.1 eV, and the rest were 0.12 to 2.3 eV. So a high barrier or a small cross-section here doesn't show that the real capture is slow."}, "known_error": "A random sample, of 69 levels of 25 defects, was repeated in HSE06 in a cell about twice as large, at one k-point. In gaps over 2 eV the levels moved by 0.3% of the gap on average, the relaxation energies by 1.5% of their mean and the barriers by 5% of theirs. In narrower gaps those were 1.3%, 7% and 27%, the last mostly in a few cases. Cross-sections typically moved under twofold, but at worst by over 10⁵ (in Ge). By the later, fuller set of those repeats, about one in nine distances between the minima, and one in seven Huang–Rhys factors, moved by 10% or more. Searching 26 crossings in all coordinates changed their barriers by about 20% of their mean, and lowered 5 by over 0.1 eV. In a small cell, VASP's HSE06 repeated 172 sums of the two relaxation energies to 0.3% of their mean in the wider gaps, and to 0.5% in the narrower. In one more it ended in another electronic state, and was 55% higher. A barrier that rests on an extended curve is rough. Searching 61 defects again, with three times the random moves, found a lower state at 7 of their 183 stable charges (4%).", "definitions": "Q is the mass-weighted distance along the straight line from the higher charge's minimum (x = 0) to the lower's (x = 1). A charge's relaxation energy is its energy at the other's structure above its own minimum. Its phonon energy is from the cell's curvature along Q about that minimum, and its Huang–Rhys factor counts the phonons in its relaxation. A barrier on the curves is the least classical energy at which the two states meet, with the carrier at its band's edge. Tunnelling or a crossing off the line can make a real activation energy far lower, and a repulsive centre's field adds to it. Marcus's is (released − λ)²/4λ, for the mean relaxation energy λ, where the two are within twofold. A capture is inverted if it releases more than the final charge's relaxation energy. Light's energies are vertical ones, between the level and that band's edge. They're given where they lie in the gap and both charges keep the carrier on the defect, and don't show that it glows. A width is at half height, for a Gaussian. It takes one vibration along the line for all those in the cell, and so is narrower than they would give wherever soft and stiff ones both take part. A cross-section is for direct capture by many phonons alone, into one final structure, and is the coefficient over √(3kT/m), with the density-of-states mass. It leaves out capture through excited or hydrogen-like states, other vibrations, Auger capture and light, so a real one can be far larger. The carrier is taken to be in its band, though many oxides trap holes by themselves. A host's atom between the sites, with an empty site beside it, has sometimes just swung aside by about 1 Å, with its bonds whole. A small v is a vacancy.", "notes_with_values_in_HSE06_unless_they_name_another_method": ["Some of these results are doubtful; see the notes after them."], "band_gap_eV": {"HSE06": 5.29, "DD-r²SCAN": 5.59, "HISS": 6.02, "r²SCAN": 4.36}, "level_above_valence_band_eV": {"HSE06": 3.08, "DD-r²SCAN": 3.26, "HISS": 3.52, "r²SCAN": 2.51}, "distance_between_the_minima_u½Å": {"HSE06": 0.4, "DD-r²SCAN": 0.41, "HISS": 1.02, "r²SCAN": 0.39}, "longest_move_of_an_atom_Å": {"HSE06": 0.04, "DD-r²SCAN": 0.04, "HISS": 0.18, "r²SCAN": 0.04}, "states": [{"charge": -1, "net_spin_μB": 3, "structure_in_HSE06": "One Mg lies about midway between a 4-fold site of C and a 4-fold site of C, both empty, with 12 C at 2.06 to 2.65 Å. Only an atom's twelve nearest neighbours are counted, and others may be as near as the last.", "relaxation_energy_eV": {"HSE06": 0.11, "DD-r²SCAN": 0.12, "HISS": 0.21, "r²SCAN": 0.08}, "phonon_energy_meV": {"HSE06": 75, "DD-r²SCAN": 77, "HISS": 62, "r²SCAN": 74}, "Huang_Rhys_factor": {"HSE06": 1.5, "DD-r²SCAN": 1.6, "HISS": 3.3, "r²SCAN": 1.1}}, {"charge": -2, "net_spin_μB": 2, "structure_in_HSE06": "One Mg lies about midway between a 4-fold site of C and a 4-fold site of C, both empty, with 12 C at 2.06 to 2.66 Å. Only an atom's twelve nearest neighbours are counted, and others may be as near as the last.", "relaxation_energy_eV": {"HSE06": 0.11, "DD-r²SCAN": 0.12, "HISS": 0.19, "r²SCAN": 0.1}, "phonon_energy_meV": {"HSE06": 74, "DD-r²SCAN": 77, "HISS": 62, "r²SCAN": 74}, "Huang_Rhys_factor": {"HSE06": 1.4, "DD-r²SCAN": 1.6, "HISS": 3.0, "r²SCAN": 1.3}}], "electron_capture": {"reaction": "Mg_C–v_C(-1) + e⁻ → Mg_C–v_C(-2)", "centre": "repulsive", "energy_released_eV": {"HSE06": 2.22, "DD-r²SCAN": 2.33, "HISS": 2.5, "r²SCAN": 1.84}, "barrier_rests_on_an_extended_curve_in": "HSE06, DD-r²SCAN and r²SCAN", "barrier_on_the_curves_eV": {"HSE06": "over 2.5", "DD-r²SCAN": "over 2.5", "HISS": "not found, as the level stops moving", "r²SCAN": "over 2.5"}, "Marcus's_barrier_eV": {"HSE06": "over 2.5", "DD-r²SCAN": "over 2.5", "HISS": "over 2.5", "r²SCAN": "over 2.5"}, "emitted_light_eV": {"HSE06": 2.11, "DD-r²SCAN": 2.21, "HISS": 2.31, "r²SCAN": 1.75}, "its_width_at_0_K_eV": {"HSE06": 0.21, "DD-r²SCAN": 0.22, "HISS": 0.07, "r²SCAN": 0.2}, "absorbed_light_that_frees_the_carrier_eV": {"HSE06": 2.32, "DD-r²SCAN": 2.45, "HISS": 2.71, "r²SCAN": 1.93}, "doubts_on_the_cross_section": "In HSE06 the capture releases over three times its relaxation energy, where one vibration gives far too little, and other routes usually take over.", "direct_multiphonon_cross_section_at_300_K_cm²": {"HSE06": "under 1e-24", "DD-r²SCAN": "under 1e-24", "r²SCAN": "under 1e-24"}, "in_HSE06": {"coupling_eV_per_u½Å": 0.031, "coupling_taken_at": "Mg_C–v_C(-2)", "Sommerfeld_factor_at_300_K": 0.00065}}, "hole_capture": {"reaction": "Mg_C–v_C(-2) + h⁺ → Mg_C–v_C(-1)", "centre": "attractive", "energy_released_eV": {"HSE06": 3.08, "DD-r²SCAN": 3.26, "HISS": 3.52, "r²SCAN": 2.51}, "barrier_rests_on_an_extended_curve_in": "HSE06, DD-r²SCAN, HISS and r²SCAN", "barrier_on_the_curves_eV": {"HSE06": "over 2.5", "DD-r²SCAN": "over 2.5", "HISS": "over 2.5", "r²SCAN": "over 2.5"}, "Marcus's_barrier_eV": {"HSE06": "over 2.5", "DD-r²SCAN": "over 2.5", "HISS": "over 2.5", "r²SCAN": "over 2.5"}, "emitted_light_eV": {"HSE06": 2.97, "DD-r²SCAN": 3.14, "HISS": 3.31, "r²SCAN": 2.43}, "its_width_at_0_K_eV": {"HSE06": 0.21, "DD-r²SCAN": 0.23, "HISS": 0.2}, "absorbed_light_that_frees_the_carrier_eV": {"HSE06": 3.19, "DD-r²SCAN": 3.38, "HISS": 3.71, "r²SCAN": 2.61}, "doubts_on_the_cross_section": "In HSE06 the capture releases over three times its relaxation energy, where one vibration gives far too little, and other routes usually take over. The coupling along the line is very weak, as it is where symmetry forbids it, so other vibrations, or a band just past the edge, may carry the capture. An attractive centre often captures much faster through its hydrogen-like states.", "direct_multiphonon_cross_section_at_300_K_cm²": {"HSE06": "under 1e-24", "DD-r²SCAN": "under 1e-24", "HISS": "under 1e-24", "r²SCAN": "under 1e-24"}, "in_HSE06": {"coupling_eV_per_u½Å": 0.0001, "coupling_taken_at": "Mg_C–v_C(-1)", "Sommerfeld_factor_at_300_K": 32.0}}, "agreement_between_methods": {"the_level_lies": {"in the gap's upper half": "HSE06, DD-r²SCAN, HISS and r²SCAN"}, "the_lower_barrier_on_the_curves_is": {"neither, within 0.05 eV or both too high": "HSE06, DD-r²SCAN and r²SCAN"}, "the_electron's_capture_is": {"inverted": "HSE06, DD-r²SCAN, HISS and r²SCAN"}, "the_hole's_capture_is": {"inverted": "HSE06, DD-r²SCAN, HISS and r²SCAN"}, "range_of_λ_among_the_hybrids_as_percent_of_its_mean": 62}, "atoms_in_HSE06": {"orbital_that_takes_the_carrier": "By Löwdin's projections at x = 0.5 and one k-point, which can make like atoms differ, it has 24% on C5 (mostly p), 24% on C6 (mostly p), 6% on C1 (mostly p), 6% on C2 (mostly p), 5% on C4 (mostly p) and 5% on C3 (mostly p), and 4% on the half of the atoms that is furthest from the defect.", "bonds_and_near_distances_that_change_most_Å_from_-1_to_-2": ["C6–Mg1 2.094 → 2.062", "C5–Mg1 2.094 → 2.062", "C10–C5 1.488 → 1.500", "C6–C9 1.488 → 1.500", "C11–C7 1.543 → 1.534", "C12–C8 1.543 → 1.534"], "columns": "atom | place at x = 0, in Å from the defect's middle | move to x = 1, in Å | moments at x = 0 and 1, in μB", "nearest_atoms": ["Mg1 | 0.00 0.00 0.00 | 0.00 0.00 0.00 | 0.16 0.09", "C1 | -1.42 0.54 1.39 | 0.02 0.01 0.01 | 0.24 0.20", "C2 | 1.42 -0.54 -1.39 | -0.02 -0.01 -0.01 | 0.24 0.20", "C3 | 0.54 -1.43 1.39 | 0.01 0.02 0.01 | 0.24 0.20", "C4 | -0.54 1.43 -1.39 | -0.01 -0.02 -0.01 | 0.24 0.20", "C5 | 1.43 1.43 0.54 | -0.03 -0.03 0.01 | 0.40 0.20", "C6 | -1.43 -1.43 -0.54 | 0.03 0.03 -0.01 | 0.40 0.20", "C7 | 2.24 0.45 1.34 | 0.00 0.01 0.01 | 0.04 0.02", "C8 | -2.24 -0.45 -1.34 | 0.00 -0.01 -0.01 | 0.04 0.02", "C9 | -2.23 -2.23 0.44 | 0.01 0.01 -0.02 | 0.02 0.01", "C10 | 2.23 2.23 -0.44 | -0.01 -0.01 0.02 | 0.02 0.01", "C11 | 3.13 1.33 2.24 | 0.01 0.00 0.01 | 0.03 0.01", "C12 | -3.13 -1.33 -2.24 | -0.01 0.00 -0.01 | 0.03 0.01"]}, "curves_in_HSE06": {"columns": "x | Q in u½Å | the cell's energy in eV above its own minimum, of Mg_C–v_C(-1) | of Mg_C–v_C(-2). Brackets mark a point that the curve leaves out, as one charge's electrons are changing their state there or before it, and a dash one that wasn't obtained.", "points": ["-4.95 | -2.00 | 2.596 | –", "-3.62 | -1.46 | 1.397 | –", "-2.36 | -0.95 | 0.598 | (0.950)", "-1.13 | -0.46 | 0.139 | 0.486", "0.00 | 0.00 | 0.000 | 0.108", "0.25 | 0.10 | 0.007 | 0.061", "0.50 | 0.20 | 0.027 | 0.027", "0.75 | 0.30 | 0.061 | 0.007", "1.00 | 0.40 | 0.109 | 0.000", "2.14 | 0.86 | (0.207) | 0.141", "3.34 | 1.35 | – | 0.603", "4.56 | 1.84 | – | 1.374", "6.17 | 2.49 | – | 2.730"]}, "host_crystal": {"primitive_cell_Å": ["0.0000 1.7799 -1.7799", "-1.7799 -1.7799 0.0000", "0.0000 1.7799 1.7799"], "supercell_matrix": [[-3, 0, 3], [-3, 0, -3], [-3, -6, -3]], "nearest_image_Å": 10.7, "means_over_directions_in_r²SCAN": {"optical_permittivity": 5.78, "static_permittivity": 5.78}, "masses_of_one_band_and_valley_in_HSE06": {"electron": {"density_of_states": 0.48, "harmonic_mean": 0.37}, "hole": {"density_of_states": 0.61, "harmonic_mean": 0.33}}}, "notes_on_the_results": {"notes_with_values_in_HSE06_unless_they_name_another_method": ["In the search for starts Mg_C–v_C(-1) had another spin within 0.1 eV, so its spin is undecided.", "In HISS the level stops moving along the line before it reaches the conduction band. An excited state, which an extended curve may follow, or other motions could still take it there, so this doesn't show that electrons are captured slowly.", "In HISS the carrier moves to other atoms on the way to the conduction band, and the curves follow it. Its first orbital might still reach the band.", "In r²SCAN the curves leave out one or more points at or between the minima, from where the energy or slope breaks from their trend, so barriers beyond that are less sure."]}, "run_times": ["HSE06 relaxation and search for lower electronic states in our DFT code, 3 runs (215 atoms): 27 to 45 s each on one H100.", "HSE06 in our DFT code: both charges' relaxations, the points of both curves, and the searches for lower electronic states (215 atoms): 221 s on one H100.", "HSE06 relaxation of the perfect supercell, and band edges in the primitive cell, in our DFT code (216 atoms): 9 s on one H200.", "HSE06 electron–phonon couplings with the band edges in our DFT code (215 atoms): 152 s on one H100.", "DD-r²SCAN in our DFT code: both charges' relaxations, the points of both curves, and the searches for lower electronic states (215 atoms): 260 s on one H100.", "DD-r²SCAN relaxation of the perfect supercell, and band edges in the primitive cell, in our DFT code (216 atoms): 15 s on one H200.", "HISS in our DFT code: both charges' relaxations, the points of both curves, and the searches for lower electronic states (215 atoms): 295 s on one H100.", "HISS relaxation of the perfect supercell, and band edges in the primitive cell, in our DFT code (216 atoms): 27 s on one H200.", "r²SCAN in our DFT code: both charges' relaxations, the points of both curves, and the searches for lower electronic states (215 atoms): 1,228 s on 32 vCPUs (AMD EPYC 9755).", "r²SCAN relaxation of the perfect supercell, and band edges in the primitive cell, in our DFT code (216 atoms): 27 s on 32 vCPUs (Intel Xeon)."]}